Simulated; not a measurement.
{"formula": "HfIr4Zn2Sn", "space_group": "P4/mmm", "property": "optical response and colour of a metal", "method": {"name": "r²SCAN", "program": "dft", "known_error": "In our tests on 21 metals, its reflectance near 633 nm missed the measured one by 4 percentage points in the median, but by 19 to 28 in copper, TiN and AuAl₂, and in an earlier test by 38 in VN."}, "notes": ["The spectrum is that of independent particles, without local fields or spin–orbit coupling. The free electrons' damping isn't calculated, but taken as 0.1 eV. The transitions between bands are smeared by 0.1 eV, and their lifetimes, which would smooth peaks and dips, are left out.", "A reflectance is a flat surface's at normal incidence, and the colour is that of its mirror reflection in daylight. They and ε are means over polarisations. The film is free-standing and has that mean ε, and the sunlight is AM1.5G. The sphere is far smaller than the wavelength, and a value for a range is a mean over photon energy. The dip is the lowest clear local minimum from 390 to 750 nm, and its place is only rough.", "The lowest plasmon is taken as the first energy at which ε₁ rises through zero with an ε₂ under 2, or under 5 if that zero is sharp. The strongest peak of energy loss can lie far higher. Over 8 eV ε₁ often grazes zero, so the plasmon can be many eV wide, and another zero could have counted. Its energy hasn't been tested against measurement."], "structure": {"cell": {"a": 4.241, "c": 6.815}, "sites": [["Hf", "1a", 0, 0, 0], ["Ir", "4i", 0, 0.5, 0.2536], ["Zn", "1b", 0, 0, 0.5], ["Zn", "1c", 0.5, 0.5, 0], ["Sn", "1d", 0.5, 0.5, 0.5]], "relaxed_in": "r²SCAN", "starting_structure": "a calculated one from the Open Quantum Materials Database"}, "values": {"unscreened_plasma_energy_of_free_electrons_eV": 4.15, "least_unscreened_plasma_energy_over_polarisations_eV": 3.65, "polarisation_of_plasmon_and_onset": "along c", "lowest_plasmon_eV": 18.98, "interband_onset_eV": null, "reflectance_percent": {"450 nm": 50, "550 nm": 49, "633 nm": 51, "650 nm": 51}, "permittivity_at_633_nm": {"ε1": 4.2, "ε2": 19}, "dip_in_reflectance": {"wavelength_nm": 510, "reflectance_percent": 47}, "interband_ε2": {"0.5 eV": 43, "0.75 eV": 49, "1 eV": 39, "1.25 eV": 22, "1.5 eV": 21, "2 eV": 19, "3 eV": 17, "5 eV": 10}, "colour_CIELAB": {"L*": 76, "a*": 3, "b*": 0, "C*": 3}, "sunlight_absorbed_by_an_opaque_piece_percent": 45, "daylight_through_a_10_nm_film_percent": 26, "width_of_hyperbolic_range_eV": 0.0, "absorption_of_a_small_sphere_in_water_um2_per_um3": {"400 to 700 nm": 12, "700 to 1350 nm": 5.1}, "mean_interband_ε2_from_800_to_2500_nm": 36}, "ground_state": {"method": "r²SCAN", "program": "dft", "energy_above_hull_meV_per_atom": 55, "magnetic_order": "none"}, "notes_on_the_results": {"notes": ["The free electrons' plasma energy is 4.15 eV (3.7 across c and 5.0 along c). The plasmon is given for light polarised along c, where the crystal conducts best. That polarisation's ε₁ first rises through zero at 3.44 eV, but with an ε₂ of 11 that is too damped to count as a plasmon. The lowest zero that is sharp, or has little loss, is the plasmon at 18.98 eV.", "Up to 8 eV, the mean ε₂ of the transitions between bands has local peaks of 51 at 0.7 eV and 12 at 5.5 eV. For light polarised along c, the ε₂ of the transitions between bands is already over 1 at 0.3 eV, the lowest energy that is looked at, so no onset is given. A clear window, in which it stays under 1 just above the plasmon, is looked for only where the plasmon lies under 5 eV.", "At 633 nm, by axis, ε is 8.1 + 19i across c and −3.7 + 20i along c. Depending on the polarisation, it reflects 48% across c and 57% along c, a contrast of 9 points.", "The absorption of a small sphere of it in water has no strong, clear peak between 0.5 and 5 eV, but rises to 37 μm² per μm³ by 5 eV. The sphere's plasmon needs ε₁ near −3.5 and a small ε₂.", "From 1.14 eV to 3.44 eV, ε₁ is negative for one polarisation and positive for another, and that is the widest of several such stretches. But to count as hyperbolic it has to be larger in size than ε₂ in both, and no such range is 0.05 eV wide. Within that stretch it comes nearest at 1.36 eV, where ε is 8.0 + 16i across c and −14 + 29i along c."]}, "run_times": {"this_property": ["r²SCAN single point with independent-particle optics (8 atoms, 500 k-points, 131 bands, k·p interpolation between the k-points): 85 s on 4 vCPUs (AMD EPYC)."]}}